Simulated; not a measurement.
{"formula": "AgCrTiS4", "space_group": "Cm", "property": "dielectric response", "method": {"name": "r²SCAN finite displacements for the vibrations and the Born charges, by forces and Berry phases, and PBEsol+U (U = 2.8 eV on Cr) perturbation theory for the electronic permittivity, at 0 K, in its magnetic order", "program": "dft", "known_error": "In our tests on magnetic insulators, nearly all with a U, PBEsol's electronic permittivity on its own structures was typically 17% above the measured one (17 crystals, whose mean errors ran from 5 to 40%), and in CrN, where it stood in as it does here, both permittivities were about 35% above those of one measured film."}, "notes": ["The indices and the reflectance, at normal incidence, hold well below the gap and above the vibrations, and the polarisability is by Clausius and Mossotti's relation. A single permittivity is a mean over directions, and the single index and the reflectance follow from the mean electronic permittivity. The principal indices are listed lowest first, and the birefringence is their spread.", "Tensors have x along a and y in the plane of a and b, and a Born tensor is that of the atom at its site's listed position, with a row for each direction of the field. An element's sites are numbered in the structure's order.", "The listed frequencies are harmonic, at Γ and transverse, with each degenerate set given once. Stability away from Γ wasn't calculated.", "The static permittivity is for a cell that keeps its shape, so it leaves out any part from a piezoelectric strain.", "The remaining notes are on the crystal's structure and ground state.", "r²SCAN can choose the wrong magnetic order, or give one to a crystal that really has none."], "caution": "Some of these results are doubtful; see the notes after them.", "values": {"static_permittivity": 60.9, "electronic_permittivity": 17.0, "ionic_permittivity": 43.9, "refractive_index": 4.13, "principal_refractive_indices": [3.623, 4.211, 4.498], "birefringence": 0.875, "reflectance_below_the_gap": 0.372, "electronic_polarisability_Å3_per_formula_unit": 26.6, "static_permittivity_tensor": [[19.2, 0, -5.6], [0, 134, 0], [-5.6, 0, 29.3]], "electronic_permittivity_tensor": [[13.2, 0, -0.3], [0, 20.2, 0], [-0.3, 0, 17.7]], "born_charges_e": [{"site": "Ag", "mean": 1.33, "tensor": [[1.57, 0, -0.02], [0, 1.39, 0], [0.19, 0, 1.04]]}, {"site": "Cr", "mean": 1.86, "tensor": [[0.46, 0, -0.64], [0, 2.64, 0], [-0.23, 0, 2.46]]}, {"site": "Ti", "mean": 6.1, "tensor": [[3.78, 0, -1.48], [0, 8.38, 0], [-1.7, 0, 6.15]]}, {"site": "S1", "mean": -2.41, "tensor": [[-1.02, 0, 0.32], [0, -4.04, 0], [0.23, 0, -2.16]]}, {"site": "S2", "mean": -2.71, "tensor": [[-1.67, 0, 0.2], [0, -3.87, 0], [0.49, 0, -2.59]]}, {"site": "S3", "mean": -2.29, "tensor": [[-1.81, 0, 0.83], [0, -2.5, 0], [0.69, 0, -2.56]]}, {"site": "S4", "mean": -1.88, "tensor": [[-1.32, 0, 0.79], [0, -2.0, 0], [0.32, 0, -2.34]]}], "infrared_active_frequencies_cm-1": [43, 65, 76, 118, 131, 167, 175, 239, 243, 251, 261, 273, 287, 296, 316, 328, 347, 374], "permittivity_that_each_adds": [2.09, 0.07, 31.8, 0.13, 0.75, 2.21, 3.13, 0.11, 0.29, 0.03, 0.13, 1.86, 0.71, 0.12, 0.21, 0.01, 0.05, 0.23], "other_optical_frequencies_cm-1": [], "highest_polar_longitudinal_frequency_cm-1": 385}, "structure": {"cell": {"a": 14.007, "b": 3.484, "c": 5.982, "beta": 114.79}, "sites": [["Ag", "2a", 0, 0, 0], ["Cr", "2a", 0.2523, 0, 0.2697], ["Ti", "2a", 0.7474, 0, 0.7314], ["S", "2a", 0.1362, 0, 0.48], ["S", "2a", 0.3532, 0, 0.0296], ["S", "2a", 0.6485, 0, -0.0042], ["S", "2a", 0.8617, 0, 0.5324]], "relaxed_in": "r²SCAN", "starting_structure": "a calculated one from the Materials Project"}, "ground_state": {"method": "r²SCAN", "program": "dft", "energy_above_hull_meV_per_atom": 13, "magnetic_order": "antiferromagnetic"}, "notes_on_the_results": {"notes": ["Perturbation theory here doesn't take r²SCAN with spin, so the electronic permittivity is PBEsol+U's, on the same structure. HSE06 gave no electronic permittivity. The response to a field didn't converge with the k-points of our usual mesh, and no finer one was run. So PBEsol stood in for HSE06, with a U of 2.8 eV on Cr. In our tests PBEsol+U's value was 8 to 34% above HSE06's in seven magnets, and 81% in one with a narrow gap, so it doesn't compare well with another crystal's in HSE06.", "Of the 43.9 that the ions add to the mean permittivity, 31.8 comes from the vibration at 76 cm⁻¹ (kinetic energy 61% Ti, 20% S and 16% Cr). The lowest vibration that adds 0.1 or more is at 43 cm⁻¹ (64% Ag, 21% Ti and 11% S), and adds 2.09. The polar vibrations' mean frequency, weighted by what each adds and taken over inverse squares, is 80 cm⁻¹.", "The lowest optical vibration's kinetic energy is 64% Ag, 21% Ti and 11% S, and the highest one's 51% S, 28% Ti and 22% Cr.", "With so narrow a gap the electronic permittivity can be far off.", "For comparison, the crystal was relaxed again and calculated wholly in PBEsol, with a U of 2.8 eV on Cr. Its volume there is 4.4% smaller. Its gap on the k-mesh is then 0.31 eV. That gives a mean electronic permittivity of 18.75 and a static one of 43.3, with the lowest vibration at 55 cm⁻¹. That relaxation, and any run in PBEsol with phonons or Berry phases, count in this record's times, but not in its values.", "A separate calculation in HSE06, on the structure that is given, and free to go on to a finer k-mesh, gave a mean electronic permittivity of 10.03. HSE06 was usually the nearer to measurement in our tests on magnets, so this record's electronic permittivity and indices may be too high by more than its known error says. But with so narrow a gap HSE06's can be far off too.", "The remaining notes are on the crystal's structure and ground state.", "Another structure of this formula, one from the Materials Project in space group I2_12_12_1, lies 9 meV per atom below the crystal.", "Without a U, the gap in r²SCAN of a compound with moments on an open d shell can be several times too narrow."]}, "run_times": {"this_property": ["r²SCAN finite-difference Γ-point phonons with their ground state (14 atoms, 180 k-points, spin-polarised): 13 min on 16 vCPUs (Intel Xeon).", "r²SCAN single point with Berry-phase polarisation, 15 runs (14 atoms, 11×11×11 k-mesh, spin-polarised): 98 s to 5.3 min each on 16 vCPUs, summing to 60 min.", "r²SCAN single point with Berry-phase polarisation, 14 runs (14 atoms, 11×11×11 k-mesh, spin-polarised): 2.9 to 5.7 min each on 32 vCPUs (Intel Xeon), summing to 59 min.", "HSE06 single point (14 atoms, 40 k-points, spin-polarised): 57 s on 16 vCPUs (Intel Xeon).", "HSE06 DFPT permittivity and Born charges with their ground state (14 atoms, 40 k-points, spin-polarised): 7.5 h on 32 vCPUs (Intel Xeon).", "PBEsol+U single point, 18 runs (14 atoms, spin-polarised): from 8 s (36 k-points, light settings) to 33 s (40 k-points) on 4 vCPUs, summing to 6.1 min.", "PBEsol+U single point, 3 runs (14 atoms, spin-polarised): from 12 s to 22 s (both of those: 180 k-points) on 16 vCPUs (Intel Xeon), summing to 56 s.", "PBEsol+U search for the lowest filling of the orbitals, 3 runs (14 atoms, spin-polarised, light settings): from 9 s (12 k-points) to 33 s (24 k-points) on 4 vCPUs, summing to 59 s.", "PBEsol+U single point with band energies, 5 runs (14 atoms, 180 k-points, spin-polarised): from 17 s (bands at 10 k-points) to 59 s (bands at 192 k-points) on 16 vCPUs (Intel Xeon), summing to 3.1 min.", "PBEsol+U DFPT permittivity and Born charges with their ground state (14 atoms, 180 k-points, 360-point k-mesh for the density and further k-points of its own for the field's response, spin-polarised): 2.0 min on 32 vCPUs (AMD EPYC).", "PBEsol+U relaxation (14 atoms, 80 k-points, spin-polarised, 7 steps): 20 s on 16 vCPUs (Intel Xeon).", "PBEsol+U DFPT Γ-point phonons, permittivity and Born charges with their ground state (14 atoms, 180 k-points, 360-point k-mesh for the density and further k-points of its own for the field's response, spin-polarised): 6.6 min on 32 vCPUs (Intel Xeon).", "Together these used 297 vCPU-hours."]}}